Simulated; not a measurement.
{"title": "SiH₃* → SiH₂* + H*, at two bonded surface atoms (In–H and N–SiH₃) on InN(10-10)", "sort": "decomposition of an adsorbed fragment", "process": "epitaxy on InN from the vapour, or its doping, pretreatment or contamination", "equation": "SiH₃* → SiH₂* + H*", "surface": "InN(10-10): the unreconstructed m-plane. It is clean but for the reacting site. The site is two bonded surface atoms (In and N), of which the first bears H and the second SiH₃. In the equation, * marks a group on the surface.", "series": [{"series": "decomposition of an adsorbed fragment, as the crystal changes (reaction: SiH₃* → SiH₂* + H*; face: (10-10); cover of the other sites: none; site: two bonded surface atoms; group's atom: the anion; other atom's group: H)", "what_changes": "the crystal", "here": "InN, at two bonded surface atoms (In–H and N–SiH₃)"}, {"series": "decomposition of an adsorbed fragment, as the reaction changes (crystal: InN; face: (10-10); cover of the other sites: none; site: two bonded surface atoms; group's atom: the anion; other atom's group: H)", "what_changes": "the reaction", "here": "SiH₃* → SiH₂* + H*, at two bonded surface atoms (In–H and N–SiH₃)"}], "method": {"slab": "The slab has 6 atomic layers, and was built at the bulk's r²SCAN+rVV10 lattice constants. Its lowest two layers are held, as is the underside's ending of H. The top's reconstruction and cover were chosen, and weren't tested against others. For this record DFT relaxed all but the 48 held atoms of the slab's 117 (In₄₈SiN₄₈H₂₀), in a periodic cell of 14.15 by 11.41 Å at 90° (1.61 nm²) that is 25 Å high.", "dft": "Plane-wave PAW DFT in our DFT code, with a cutoff of 510 eV (around which the plane waves fade out), a 2×2 mesh of k-points shifted from Γ by 0.5 and 0.5 of a step, Gaussian smearing of 0.02 eV and a dipole correction. Structures were converged on r²SCAN+rVV10's own forces, to 0.03 eV/Å unless a doubt says otherwise, by our optimiser, in which a learned potential only chooses the next point. Each energy is then a single point with a search for lower electronic states, magnetic ones included. The values in HSE06-D3(BJ), rev-vdW-DF2 and RPBE are such single points on r²SCAN+rVV10's structures, and not those methods' own minima or saddles. RPBE has no dispersion term, so can put a state that dispersion binds, as it does a large adsorbed molecule, far too high.", "search": "Paths were searched with the potential PET-MAD (PET-MAD-S 1.6, learned from r²SCAN without spin), with D3(BJ) added. From 12 choices of reacting atoms it relaxed 98 poses with the bonds half made, tried to climb from 16 of them to saddles, and drove the bonds from 10 other starts, and found 13 paths, repeats included. The choices were of these sorts: the group's H moves to a surface In atom that is three or more bonds from its site, and its Si atom bonds to a surface N atom that is two bonds from its site; the group's H moves to a surface In atom that is three or more bonds from its site, and its Si atom bonds to a surface In atom that is three or more bonds from its site; the group's H moves to a surface N atom that is two bonds from its site, and its Si atom bonds to a surface In atom that is three or more bonds from its site; the group's H moves to a surface N atom that is two bonds from its site, and its Si atom bonds to a surface N atom that is two bonds from its site. 3 of the lowest paths were then tried in DFT. The record gives one that runs downhill from the gas if there is one, and otherwise the lowest, preferring those without side reactions. Each saddle has a negative curvature in DFT, and was followed down on both sides. A lower path, or another reaction altogether, may exist.", "zero_point_terms": "They are harmonic, from the vibrations of 13 atoms at and around the reacting bonds, with all the others held. Each is for r²SCAN+rVV10's own states, and needn't suit a method whose value is between others.", "warnings": "The optimiser's points go through the program's interface for dynamics, which can warn of a trajectory's energy whenever the search jumps to an unrelated structure. A real change of electronic state at a given structure shows against its single point, and is then listed as a doubt."}, "known_errors": ["This sort of step missed our check against measurements. Against a barrier that we estimated from the measured lifetime of SiH₃ on Si(001) and an assumed prefactor, with zero-point terms added and the lowest of our mechanisms, r²SCAN+rVV10 was 0.34 eV too low (36% of its size). On the same structures the error was 0.34 eV (37%) in HSE06-D3(BJ), 0.53 eV (56%) in rev-vdW-DF2, 0.40 eV (43%) in RPBE.", "In 94 random steps of this kind, a second search with two to four times the tries found a path more than 0.1 eV lower, or one with no barrier, in 6, where barriers averaged 1.0 eV. Six slower ones hadn't ended, and neither search can find a mechanism that wasn't among its routes.", "On our structures, mostly of non-metals, VASP's single points repeated 133 of r²SCAN+rVV10's barriers to 0.008 eV on average (1% of their mean size), and 159 reaction energies to 0.012 eV (1%). A finer k-mesh moved such values by under 0.01 eV on average (under 1%), and by 0.17 eV at most.", "Energies are electronic ones, extrapolated to no smearing, with no zero-point, thermal or entropy terms and no spin–orbit coupling. They hold for this slab and coverage, and the slab's size wasn't varied for this case."], "doubts": ["Some of these results are doubtful; see the notes after them."], "reacting_bonds": {"site_and_mechanism": "the group's H moves to a surface N atom that is two bonds from its site, and its Si atom bonds to a surface In atom that is three or more bonds from its site", "bonds_to_form": ["H115–N7", "Si114–In10"], "bonds_to_break": ["Si114–H115"]}, "outcome": "One saddle was found on the path.", "values": [{"quantity": "barrier", "definition": "The energy of the saddle less that of the surface before the step.", "eV": {"r²SCAN+rVV10": 1.22, "HSE06-D3(BJ)": 1.23, "rev-vdW-DF2": 1.1, "RPBE": 1.12}, "agreement": "The slab's 3 methods with dispersion span 0.13 eV, or 11% of r²SCAN+rVV10's value.", "zero_point_term_to_add_eV": {"r²SCAN+rVV10": -0.12}}, {"quantity": "reverse barrier, with further reactions", "definition": "The energy of the saddle less that of the path's end. It isn't that of the equation as written, since other bonds have changed too (in the path's end, In10–H116 formed).", "eV": {"r²SCAN+rVV10": 0.91, "HSE06-D3(BJ)": 0.98, "rev-vdW-DF2": 0.88, "RPBE": 0.87}, "agreement": "The slab's 3 methods with dispersion span 0.10 eV, or 11% of r²SCAN+rVV10's value.", "zero_point_term_to_add_eV": {"r²SCAN+rVV10": -0.14}}, {"quantity": "reaction energy, with further reactions", "definition": "The energy of the path's end less that of the surface before the step. It's negative where the step releases energy. The product is the minimum in which this path ends, and may not be the lowest. It isn't that of the equation as written, since other bonds have changed too (in the path's end, In10–H116 formed).", "eV": {"r²SCAN+rVV10": 0.31, "HSE06-D3(BJ)": 0.25, "rev-vdW-DF2": 0.23, "RPBE": 0.25}, "agreement": "The slab's 3 methods with dispersion agree on the sign, and span 0.08 eV, or 26% of r²SCAN+rVV10's value. RPBE, without dispersion, has the same sign as r²SCAN+rVV10.", "zero_point_term_to_add_eV": {"r²SCAN+rVV10": 0.02}}, {"quantity": "reaction energy to the lowest product found", "definition": "The same equation's energy, to the lowest product of a separate search over sites and conformers, which a learned potential proposed and DFT relaxed. No path to that product was calculated. This case's series take this value. Its route or site, before it relaxed: the group's H moves to a surface N atom that is two bonds from its site, and its Si atom bonds to a surface N atom that is two bonds from its site. In it N5 is bonded to H117, In1, In26 and In25; N7 is bonded to Si114, In3, In27 and In28; Si114 is bonded to H115, H116, N6, N7 and In27; H117 is bonded to N5.", "eV": {"r²SCAN+rVV10": -0.81, "HSE06-D3(BJ)": -0.67, "rev-vdW-DF2": -1.06, "RPBE": -1.02}, "agreement": "The slab's 3 methods with dispersion agree on the sign, and span 0.39 eV, or 48% of r²SCAN+rVV10's value. RPBE, without dispersion, has the same sign as r²SCAN+rVV10."}], "rate_constants": {"about": "log₁₀ of rates in s⁻¹ over one saddle at one site, by harmonic transition-state theory. Each takes its method's energies, and r²SCAN+rVV10's quantum vibrations of the atoms that the zero-point terms cover, with those under 50 cm⁻¹ raised to that. The spread is that of the methods with dispersion. It isn't the whole error, since tunnelling, other paths, anharmonic motion and the other atoms' entropy are left out. None is given where a barrier is too low for the theory, or from a molecule that the method binds by under 3kT. They haven't been checked against measurements, and aren't rates of growth or etching.", "tables": [{"of": "From the surface before the step over the saddle.", "rates": [{"celsius": 400, "log10_per_second": {"r²SCAN+rVV10": 4.3, "HSE06-D3(BJ)": 4.2, "rev-vdW-DF2": 5.2, "RPBE": 5.0}, "spread_in_decades": 1.0}, {"celsius": 550, "log10_per_second": {"r²SCAN+rVV10": 5.9, "HSE06-D3(BJ)": 5.8, "rev-vdW-DF2": 6.6, "RPBE": 6.4}, "spread_in_decades": 0.8}, {"celsius": 700, "log10_per_second": {"r²SCAN+rVV10": 6.9, "HSE06-D3(BJ)": 6.9, "rev-vdW-DF2": 7.5, "RPBE": 7.4}, "spread_in_decades": 0.6}]}]}, "states": {"about": "All of these are r²SCAN+rVV10's, unless a key names another method. An atom's number is its place in the cell, and a bonded neighbour is any atom within about 1.3 times the sum of the covalent radii, which at a saddle can be a mere contact. Energies count from the surface before the step, with any arriving gas far away. An imaginary wavenumber is from DFT's curvature along a direction that the optimiser's model gave, so its size is a lower limit. Stiff vibrations are the harmonic ones above 1300 cm⁻¹, of the atoms around the reacting bonds alone. A slab's gap and edges are those of the whole thin slab at its k-points, surface states and underside included, so they aren't the material's own. Those points omit Γ, so they can overstate even the slab's gap, and serve only to compare states. The dipole is the whole cell's, and is positive where its positive end is on top.", "in_order": [{"state": "the surface before the step", "is": "a minimum", "energy_eV": 0.0, "lengths_Å": {"H115–N7": 3.35, "Si114–In10": 3.44, "Si114–H115": 1.48}, "stiff_vibrations_per_cm": [1831, 2216, 2225], "bonded_neighbours_Å": {"N7": "In3 2.05, In27 2.10, In28 2.11", "In10": "N14 2.04, N30 2.14, N31 2.14, H116 2.18", "Si114": "H117 1.48, H115 1.48, H116 1.55, N6 1.72", "H115": "Si114 1.48"}, "bader_charges_e": {"N7": -1.45, "In10": 1.47, "Si114": 2.87, "H115": -0.69}, "gap_eV": {"r²SCAN+rVV10": 1.18, "HSE06-D3(BJ)": 1.83}, "band_edges_from_the_vacuum_eV": {"r²SCAN+rVV10": {"highest_filled": -5.41, "lowest_empty": -4.23}, "HSE06-D3(BJ)": {"highest_filled": -5.77, "lowest_empty": -3.95}}, "dipole_e_Å": 0.47}, {"state": "the path's start", "is": "a minimum", "energy_eV": 0.0, "lengths_Å": {"H115–N7": 3.32, "Si114–In10": 3.44, "Si114–H115": 1.48}}, {"state": "the saddle", "is": "a saddle", "energy_eV": 1.22, "lengths_Å": {"H115–N7": 1.41, "Si114–In10": 3.37, "Si114–H115": 1.84}, "angles_deg": {"Si114–H115–N7": 145, "H115–Si114–In10": 104}, "imaginary_wavenumber_per_cm": 1425, "stiff_vibrations_per_cm": [1565, 2118], "bonded_neighbours_Å": {"N7": "In3 2.10, In27 2.17, In28 2.19", "In10": "N14 2.05, N30 2.15, N31 2.17, H116 2.05", "Si114": "H117 1.50, H116 1.61, H115 1.84, N6 1.77", "H115": "Si114 1.84"}, "bader_charges_e": {"N7": -1.4, "In10": 1.47, "Si114": 1.98, "H115": 0.08}, "gap_eV": {"r²SCAN+rVV10": 0.84, "HSE06-D3(BJ)": 1.37}, "dipole_e_Å": 0.38}, {"state": "the path's end", "is": "a minimum", "energy_eV": 0.31, "lengths_Å": {"H115–N7": 1.02, "Si114–In10": 3.18, "Si114–H115": 3.6}, "stiff_vibrations_per_cm": [1515, 1918, 3439], "bonded_neighbours_Å": {"N7": "H115 1.02, In3 2.13, In27 2.19, In28 2.19", "In10": "H116 1.96, N14 2.07, N30 2.19, N31 2.23, Si114 3.18", "Si114": "H117 1.54, H116 1.64, N6 1.81, In10 3.18", "H115": "N7 1.02"}, "bader_charges_e": {"N7": -1.41, "In10": 1.41, "Si114": 1.61, "H115": 0.36}, "gap_eV": {"r²SCAN+rVV10": 0.44, "HSE06-D3(BJ)": 0.89}, "dipole_e_Å": 0.29}]}, "structures": {"about": "Positions in Å of the reacting groups and the atoms that hold them, with the vacuum along +z. The slab is periodic in its plane, so two bonded atoms may be printed a cell apart. The minima and saddles are r²SCAN+rVV10's.", "the path's start": "In3 8.82 2.97 14.54; N6 5.31 5.03 14.85; N7 8.83 5.00 14.82; In10 5.30 8.67 14.62; N14 5.31 10.70 14.81; In27 7.12 5.65 13.79; In28 10.61 5.66 13.89; N30 3.54 7.81 13.76; N31 7.07 7.81 13.77; Si114 5.31 5.73 16.41; H115 6.56 5.49 17.19; H116 5.28 7.28 16.30; H117 4.11 5.44 17.23", "the saddle": "In3 8.80 2.97 14.54; N6 5.39 5.04 14.80; N7 8.72 5.03 14.91; In10 5.33 8.61 14.70; N14 5.32 10.66 14.81; In27 7.10 5.67 13.62; In28 10.58 5.67 13.95; N30 3.55 7.80 13.79; N31 7.08 7.81 13.71; Si114 6.03 5.73 16.30; H115 7.80 5.42 15.91; H116 5.66 7.29 16.24; H117 5.17 5.37 17.47", "the path's end": "In3 8.81 2.80 14.51; N6 5.30 5.05 14.86; N7 8.83 4.92 14.76; In10 5.30 8.55 14.85; N14 5.30 10.61 14.80; In27 7.03 5.69 13.78; In28 10.67 5.69 13.83; N30 3.56 7.81 13.76; N31 7.09 7.82 13.74; Si114 5.33 5.83 16.50; H115 8.80 5.19 15.75; H116 5.95 7.33 16.25; H117 3.92 6.44 16.59"}, "notes_on_the_results": {"doubts": ["At the path's end an H atom bridges one of the new bonds. The equation's product has no such bridge, and the way on to it wasn't calculated.", "The program warned of the lowest product in HSE06-D3(BJ) (gap may close).", "By the path's end, In10–H116 formed too. The equation doesn't show that, and the energies include it."]}, "run_times": ["relaxations with the learned potential PET-MAD and D3(BJ) (117 atoms): 28 s on 8 vCPUs (Intel Xeon).", "search for the step's paths with the learned potential PET-MAD and D3(BJ) (117 atoms): 1,693 s on 16 vCPUs (AMD EPYC).", "r²SCAN+rVV10 relaxation in our DFT code, with the learned potential PET-MAD choosing the steps, 2 runs (117 atoms): 126 s each on 16 vCPUs (Intel Xeon).", "r²SCAN+rVV10 single point in our DFT code, with a search for lower electronic states, 5 runs (117 atoms): 199 to 537 s each on 16 vCPUs (AMD EPYC, Intel Xeon, Intel Xeon 6975P-C).", "r²SCAN+rVV10 search for saddles and their ends in our DFT code, with the learned potential PET-MAD choosing the steps (117 atoms): 1,576 s on 16 vCPUs (AMD EPYC).", "rev-vdW-DF2 single point in our DFT code, with a search for lower electronic states, 2 runs (117 atoms): 196 to 274 s each on 16 vCPUs (AMD EPYC 9755, Intel Xeon).", "RPBE single point in our DFT code, with a search for lower electronic states, 2 runs (117 atoms): 164 to 224 s each on 16 vCPUs (AMD EPYC, Intel Xeon 6975P-C).", "HSE06-D3(BJ) single point in our DFT code, with a search for lower electronic states, 2 runs (117 atoms): 27 to 29 s each on one H100.", "rev-vdW-DF2 single points on 2 structures in our DFT code, with a search for lower electronic states (117 atoms): 407 s on 16 vCPUs (Intel Xeon).", "RPBE single points on 2 structures in our DFT code, with a search for lower electronic states (117 atoms): 559 s on 16 vCPUs (Intel Xeon).", "HSE06-D3(BJ) single points on 2 structures in our DFT code, with a search for lower electronic states (117 atoms): 54 s on one H100.", "r²SCAN+rVV10 force constants by finite differences in our DFT code, 3 runs (117 atoms): 1,583 to 3,802 s each on 16 vCPUs (AMD EPYC, Intel Xeon).", "search for the lowest product with the learned potential PET-MAD and D3(BJ) (117 atoms): 348 s on 16 vCPUs (AMD EPYC)."]}